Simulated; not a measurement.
{"formula": "RbNa2GaO3", "space_group": "Cmcm", "property": "refractive index and optical absorption", "method": {"name": "r²SCAN by independent particles, moved to HSE06's gap, without excitons, local fields, phonons or spin–orbit coupling", "program": "dft", "known_error": "In our tests on 54 crystals with direct gaps over 1.2 eV, it missed the refractive index measured below the gap by 3% on average, while Abbe numbers were about a quarter too high, and absorption near the edge was often only half the measured."}, "notes": ["The remaining notes are on the crystal's structure and ground state.", "The gap in r²SCAN is typically 20 to 30% too narrow, by our tests."], "structure": {"cell": {"a": 10.12, "b": 6.691, "c": 6.177}, "sites": [["Rb", "4c", 0, 0.345, 0.25], ["Na", "8e", 0.2313, 0, 0], ["Ga", "4c", 0, 0.8367, 0.25], ["O", "4a", 0, 0, 0], ["O", "8g", 0.1583, 0.7048, 0.25]], "relaxed_in": "r²SCAN", "starting_structure": "a guess, made by putting other elements into another crystal's structure, and relaxing or resizing it with learned potentials"}, "values": {"refractive_index_at_long_wavelengths": 1.68, "electronic_permittivity": 2.82, "refractive_index_at_589_nm": 1.71, "refractive_index_at_589_nm_by_polarisation": {"along a": 1.72, "along b": 1.7, "along c": 1.71}, "birefringence_at_long_wavelengths": 0.019, "birefringence_at_589_nm": 0.02, "abbe_number": 33, "onset_of_direct_absorption_at_1_per_μm_eV": 4.37, "onset_above_band_gap_eV": 0.06, "onset_of_direct_absorption_at_10_per_μm_eV": 5.13, "direct_absorption_at_589_nm_per_μm": 0, "efficiency_of_an_ideal_solar_cell_0.5_μm_thick_by_direct_absorption_percent": 0.0}, "ground_state": {"method": "r²SCAN", "program": "dft", "energy_above_hull_meV_per_atom": 0, "magnetic_order": "none"}, "notes_on_the_results": {"notes": ["Every transition is moved up by 0.95 eV, which makes the least direct gap 4.31 eV, as in HSE06. That is also its band gap.", "The transition across r²SCAN's least direct gap, at Γ, is allowed: its Kane energy 2|p|²/m is 1.31 eV, as a mean over polarisations (0.00 along a, 0.00 along b and 3.9 along c). Another strong transition lies only 0.07 eV higher, and isn't counted.", "Some polarisation reaches 1 per μm at 4.33 eV, and at 4.65 eV all of them do, a spread of 0.32 eV. By axis, it is first reached at 4.65 eV along a, 4.39 eV along b and 4.33 eV along c.", "Up to 11 eV, the mean ε₂, smoothed by 0.1 eV, has peaks of 2.9 at 8.1 eV and 2.4 at 9.5 eV.", "The onsets share the error of HSE06's gap. In our tests on crystals other than halides to which it gave 4 to 6 eV, HSE06 missed 14 measured band gaps by 0.4 eV on average, nearly always too narrow, and 28 edges of absorption by as much, either way."]}, "run_times": {"this_property": ["HSE06 single point with band energies (14 atoms, 3×3×3 k-mesh, bands at 6 k-points): 10 s on 16 vCPUs (AMD EPYC).", "r²SCAN single point with independent-particle optics (14 atoms, 72 k-points, 36-point k-mesh for the optics, 103 bands, k·p interpolation between the k-points): 80 s on 4 vCPUs (Intel Xeon).", "r²SCAN single point with independent-particle optics (14 atoms, 72 k-points, 1 k-point for the optics, 23 empty bands): 22 s on 4 vCPUs (Intel Xeon).", "Together these used 9.5 vCPU-minutes."]}}